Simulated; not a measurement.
{"formula": "Eu(NO3)3", "space_group": "P2_1/c", "property": "magnetic ground state among collinear orders", "method": {"name": "r²SCAN+rVV10", "program": "dft", "known_error": "On compounds whose moments are Eu's in our tests, it told rightly whether a magnet has a net moment or is an antiferromagnet in 40 of 65, gave a net moment to 25 of the 51 antiferromagnets, and gave moments to all 6 that have no magnetic order. Its competing phases and elements may have used any of our builds. Put on one zero, their energies agreed within 0.13 meV per atom in nine of ten, but about one magnetic run in fifty ended in another state."}, "notes": ["The moments are spins alone, and a site's is that within a sphere whose radius is about 0.4 of its atom's shortest bond.", "A label such as O1 counts that element's sites, in the structure's order.", "r²SCAN puts Eu's filled 4f levels too high, which narrows the gap of a compound of divalent Eu or closes it, and its volume can be 5% too small. It also binds trivalent Eu too weakly, by about 0.6 eV for each Eu atom beyond its usual error, in our test against measurement.", "Beside the open 4f shell of trivalent Ce, Eu or Yb, the gap in r²SCAN+rVV10 usually opens at the 4f levels, and was 4 to 8 times too narrow in our tests on five oxides."], "caution": "Some of these results are doubtful; see the notes after them.", "structure": {"cell": {"a": 10.928, "b": 6.226, "c": 9.785, "beta": 93.58}, "sites": [["Eu", "4e", 0.2403, 0.179, 0.2119], ["N", "4e", 0.0054, 0.1171, 0.6668], ["N", "4e", 0.2915, 0.7267, 0.1933], ["N", "4e", 0.3835, 0.2121, 0.9687], ["O", "4e", 0.0438, 0.2463, 0.581], ["O", "4e", 0.0767, 0.0712, 0.7694], ["O", "4e", 0.098, 0.5385, 0.8485], ["O", "4e", 0.2207, 0.6841, 0.6044], ["O", "4e", 0.2652, 0.2244, 0.9589], ["O", "4e", 0.3179, 0.5332, 0.1837], ["O", "4e", 0.3368, 0.6636, 0.7908], ["O", "4e", 0.4328, 0.1536, 0.0794], ["O", "4e", 0.439, 0.2392, 0.3676]], "relaxed_in": "r²SCAN+rVV10", "starting_structure": "a calculated one from the Materials Project"}, "values": {"magnetic_order": "ferromagnetic", "kind_of_order_is_decided_in_this_method": false, "net_moment_μB_per_formula_unit": 6.0, "magnetisation_T": 0.42, "site_moments_μB": {"Eu": 6.04, "O1": -0.03, "O2": -0.03}, "list_of_orders": [{"order": "parallel spins", "energy_meV_per_magnetic_atom": 0}, {"order": "spins opposed in none of the Eu–Eu pairs at 4.97 Å, none at 6.19 Å and all at 6.48 Å", "energy_meV_per_magnetic_atom": 0.0}, {"order": "spins opposed in none of the Eu–Eu pairs at 4.97 Å, all at 6.19 Å and none at 6.48 Å", "energy_meV_per_magnetic_atom": 0.6}, {"order": "spins opposed in none of the Eu–Eu pairs at 4.97 Å, all at 6.19 Å and all at 6.48 Å", "energy_meV_per_magnetic_atom": 0.7}, {"order": "spins opposed in all of the Eu–Eu pairs at 4.97 Å, none at 6.19 Å and none at 6.48 Å", "energy_meV_per_magnetic_atom": 1.9}]}, "ground_state": {"method": "r²SCAN+rVV10", "program": "dft", "energy_above_hull_meV_per_atom": 0}, "notes_on_the_results": {"notes": ["By their coarse meshes of k-points, the list's energies can be several meV off.", "Its Eu has a moment of about 6 μB, which marks it as trivalent, or nearly so. The real trivalent ion has no moment in its ground state, since its orbital moment, which is left out here, cancels its spin. r²SCAN+rVV10 also puts its one empty majority-spin 4f level at or just above the Fermi level, which closes any real gap or makes it far too narrow.", "The magnetic order is undecided, since the lowest states are too close to rank with confidence. One of them has opposed spins and no net moment, and the values are for another. The pairs that O bridges at over 140° are Eu–O–Eu at 4.97 Å (165°).", "This is the lowest state found from 13 collinear starts. The list's distances and energies, per Eu, are from rougher runs with fewer k-points, on the structure relaxed from parallel spins. With the full k-points, and relaxed only where that promised a gain, the best other state lies within 0.1 meV per Eu of it. In the rougher runs, an opposed order at +2.6 meV per Eu has a gap in r²SCAN+rVV10 that is 0.16 eV wider than parallel spins'. The list leaves out further states, from +0.7 up."]}}